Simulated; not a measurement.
{"fragment": "F", "formula": "F", "face": "NiSi(111)", "about": "Part of a network of reactions for the thermal atomic layer deposition of NiSi on itself. The slab was cut from the crystal at rev-vdW-DF2's lattice (a = 5.156, b = 3.364, c = 5.600 Å), and is 8.2 Å thick, with its lowest 57% of atoms held and Ni and Si outermost. In rev-vdW-DF2 it had the lowest surface energy, by only 1 to 3%, of 39 endings of 9 low-index faces that aren't polar, each in its smallest cell, at chemical potentials midway between those of the film's equilibria with its two neighbouring solids. In rev-vdW-DF2's tests of this slab with Cl, CO and an adatom, a finer k-mesh than the energies' moved an energy of adsorption by up to 0.01 eV (0.8%), a wider cell (where the site was the same) by 0.009 eV (0.7%), and more held layers by 0.03 eV (2.3%), where the percentages are of those energies' mean size.", "method": "Plane-wave PAW DFT. rev-vdW-DF2 made the structures and vibrations, from starts that learned potentials proposed, and r²SCAN+rVV10, optB88-vdW and RPBE are single points on those structures. optB88-vdW is close kin to rev-vdW-DF2, so their agreement shows little, and RPBE has no dispersion, so it binds large fragments too weakly. A star marks what is adsorbed. Each fragment is alone in its cell on a clean face, where a film that grows is crowded and rough. Energies are electronic, with no zero-point energy unless they say so. The slab is Ni42Si48, with its lowest 51 atoms held, in a cell of 1.16 nm² by 22.5 Å, with a dipole correction. Its k-mesh is 2×2 shifted for structures and 3×3 shifted for energies, which are extrapolated from a Gaussian smearing of 0.2 eV. Each energy had a search for lower electronic states. rev-vdW-DF2's also tested for a magnet, and the other methods have spin only where it found one. Free molecules and solids were relaxed in rev-vdW-DF2 too, in cells and meshes of their own, and each method has one cutoff for them and the slab. Atoms count as bonded within 1.22 times the sum of their covalent radii plus 0.1 Å, and hollows of different stacking aren't told apart. Wavenumbers are with the slab held still, so by the reduced mass the stretch of a bond to one of its atoms is too low, by up to about half where that atom is much the lighter.", "search": "The learned potential PET-MAD relaxed 32 starts, which were made by docking it at random sites. Another learned potential relaxed 48 more starts. DFT relaxed 2 of the proposed structures.", "known_errors": ["Against 9 binding energies of H, O and small molecules on Ru, Rh and Ir, derived from measurements, the mean absolute error was 0.33 eV (29% of the mean size) in rev-vdW-DF2, 0.49 (43%) in r²SCAN+rVV10, 0.33 (29%) in optB88-vdW and 0.29 (25%) in RPBE. In rev-vdW-DF2, all of them were too strong. RPBE's error is mostly that of NH₃ and two alkanes, which it binds too weakly or not at all. In rev-vdW-DF2, 7 differences between them of over 0.2 eV (0.61 on average) were 25% off, and 100% had the right sign. So rev-vdW-DF2 missed our pass mark (0.2 eV and 25%, with differences under 50% off and 85% right in sign). Trends between faces are barely tested. No measured case had a halogen, a precursor or a large ligand, or was on Mo or a compound.", "A random 75 early fragments were searched again, about three times as hard and from another seed. In rev-vdW-DF2 that found a state over 0.1 eV lower (3% of a mean formation energy) in 6 of them, by at most 0.8 eV. The larger ones among them had had about 50 to 65 starts on PET-MAD, where later ones have 112."], "adsorption_energy_eV": {"reaction": "F(g) → F*", "unpaired_electrons_in_the_gas": 1, "rev-vdW-DF2": -5.65, "r²SCAN+rVV10": -5.63, "optB88-vdW": -5.64, "RPBE": -5.22, "range": "0.43 eV, 8% of their mean size (0.02 eV without RPBE)", "signs": "agree"}, "formation_energy_eV": {"reaction": "HF(g) → F* + 0.5 H2(g)", "rev-vdW-DF2": -1.76, "r²SCAN+rVV10": -1.96, "optB88-vdW": -1.84, "RPBE": -1.54, "range": "0.42 eV, 24% of their mean size (0.20 eV without RPBE)", "signs": "agree"}, "desorption": {"about": "Whole, by detailed balance with an ideal gas, assuming that every collision sticks with no barrier, on 15 sites a nm². It may react sooner. The adsorbate's atoms vibrate harmonically on a rigid slab, with imaginary modes and those under 50 cm⁻¹ raised to that, which understates the entropy of what is loosely bound.", "°C": [200, 300, 400], "rev-vdW-DF2_zero_point_change_on_adsorbing_eV": 0.06, "free_energy_of_adsorption_at_10_Pa_eV": {"rev-vdW-DF2": [-4.63, -4.42, -4.21], "r²SCAN+rVV10": [-4.61, -4.4, -4.19], "optB88-vdW": [-4.61, -4.4, -4.19], "RPBE": [-4.19, -3.98, -3.78]}, "log10_rate_constant_per_s": {"rev-vdW-DF2": [-45.0, -34.6, -27.3], "r²SCAN+rVV10": [-44.8, -34.4, -27.2], "optB88-vdW": [-44.8, -34.5, -27.2], "RPBE": [-40.4, -30.8, -24.1], "range": [4.6, 3.8, 3.2], "range_without_RPBE": [0.2, 0.2, 0.1]}}, "in_rev-vdW-DF2": {"bonded": "F to 1 Si", "bonds_to_the_slab_Å": {"F1–Si(s)": [1.62]}, "bader_charge_e": -0.86, "work_function_eV": {"clean": 4.92, "with_it": 5.1}, "largest_move_of_a_slab_atom_Å": 0.07, "wavenumbers_cm-1": "136 143 619", "poses_and_their_eV_above_it_on_the_structures_mesh": [["F to 1 Si", 0.0], ["F to 1 Si", 0.39]], "structure_Å": "F1 0.00 0.00 1.58; Si(s) 0.44 -0.07 0.02"}, "run_times": ["a search for a fragment's poses with the learned potential PET-MAD (91 atoms): 87 s on 16 vCPUs (AMD EPYC).", "relaxations with a learned potential, and not DFT (91 atoms): 5 s on one shared H100.", "rev-vdW-DF2 relaxation of a slab, 3 runs (90 to 91 atoms): 40 to 80 s each on 16 vCPUs (AMD EPYC).", "rev-vdW-DF2 single point on a slab, with a search for lower electronic states, 3 runs (90 to 91 atoms): 17 to 386 s each on 16 vCPUs (AMD EPYC).", "r²SCAN+rVV10 single point on a slab, with a search for lower electronic states, 2 runs (90 to 91 atoms): 106 to 190 s each on 16 vCPUs (AMD EPYC, Intel Xeon).", "optB88-vdW single point on a slab, with a search for lower electronic states, 2 runs (90 to 91 atoms): 37 to 56 s each on 16 vCPUs (AMD EPYC).", "RPBE single point on a slab, with a search for lower electronic states, 2 runs (90 to 91 atoms): 27 to 58 s each on 16 vCPUs (AMD EPYC).", "rev-vdW-DF2 force constants of an adsorbate by finite differences in the DFT code (91 atoms): 118 s on 16 vCPUs (AMD EPYC)."]}